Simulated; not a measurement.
{"formula": "SrRh2F11", "space_group": "I4/mcm", "property": "magnetic ground state among collinear orders", "method": {"name": "r²SCAN", "program": "dft", "known_error": "On insulators without a U in our tests, it told rightly whether a magnet has a net moment or is an antiferromagnet in 124 of 135, missed measured ordered moments by 0.4 μB on average, and gave an order to 9 of 22 that really have none. Its competing phases and elements may have used one too. Put on one zero, their energies agreed within 0.13 meV per atom in nine of ten, but about one magnetic run in fifty ended in another state."}, "notes": ["The moments are spins alone, and a site's is that within a sphere whose radius is about 0.4 of its atom's shortest bond. That holds only a third to three quarters of a 4d or 5d ion's spin.", "A label such as F1 counts that element's sites, in the structure's order."], "caution": "Some of these results are doubtful; see the notes after them.", "values": {"magnetic_order": "ferromagnetic", "kind_of_order_is_decided_in_this_method": false, "net_moment_μB_per_formula_unit": 3.0, "magnetisation_T": 0.16, "site_moments_μB": {"Rh": [0.78, 0.75], "F1": [0.14, 0.08], "F2": [0.16, 0.06], "F3": [0.09, 0.06]}, "list_of_orders": [{"order": "parallel spins", "energy_meV_per_magnetic_atom": 0}, {"order": "spins opposed in none of the Rh–Rh pairs at 4.00 Å, none at 4.77 Å and all at 5.79 Å", "energy_meV_per_magnetic_atom": 0.5}, {"order": "spins opposed in none of the Rh–Rh pairs at 4.00 Å, half at 4.77 Å and half at 5.79 Å", "energy_meV_per_magnetic_atom": 1.9}, {"order": "spins opposed in none of the Rh–Rh pairs at 4.00 Å, all at 4.77 Å and all at 5.79 Å", "energy_meV_per_magnetic_atom": 6.5}, {"order": "spins opposed in all of the Rh–Rh pairs at 4.00 Å, half at 4.77 Å and half at 5.79 Å", "energy_meV_per_magnetic_atom": 52}]}, "structure": {"cell": {"a": 8.948, "c": 10.621}, "sites": [["Sr", "4a", 0, 0, 0.25], ["Rh", "8h", 0.1573, 0.6573, 0], ["F", "4d", 0, 0.5, 0], ["F", "8h", 0.3017, 0.8017, 0], ["F", "32m", 0.0551, 0.2339, 0.3746]], "relaxed_in": "r²SCAN", "starting_structure": "a calculated one from the Alexandria database"}, "ground_state": {"method": "r²SCAN", "program": "dft", "energy_above_hull_meV_per_atom": 20}, "notes_on_the_results": {"notes": ["By their coarse meshes of k-points, the list's energies can be several meV off.", "The magnetic order is undecided, since no other order was obtained on this structure. The values are for the one that reached it. The pairs that F bridges at over 140° are Rh–F–Rh at 3.98 Å (180°).", "This is the lowest state found from 11 collinear starts. The list's distances and energies, per Rh, are from rougher runs with fewer k-points, on the structure to which parallel spins first relaxed. The list leaves out further states, from +6.8 up.", "Parallel spins gain 15.9 meV per Rh by a distortion that changes the crystal's symmetry, to which an opposed start led. No other order was obtained there, so none is compared with it.", "A distortion to a lower symmetry shifts atoms by up to 0.06 Å, which is averaged out in the structure that is given. Before that averaging, half of Rh has 6 F (1 at 1.84, 4 at 1.88 and 1 at 2.00 Å), 1/4 has 6 F (1 at 1.80, 4 at 1.90 and 1 at 1.94 Å) and 1/4 has 6 F (1 at 1.84, 4 at 1.88 and 1 at 2.03 Å).", "Without a U, the gap in r²SCAN of a compound with moments on an open d shell can be several times too narrow.", "The ground state leaves out spin–orbit coupling, which is strong on Rh, and can change or remove the moments, and with them the order and any gap."]}}